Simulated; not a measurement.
{"formula": "K6O3F", "space_group": "P2_1/m", "property": "band gap", "method": {"name": "HSE06, without phonons or spin–orbit coupling", "program": "dft", "known_error": "In our tests HSE06 and r²SCAN disagreed on which magnets are half-metals, as on Co₂MnSi and Co₂FeSi, and we have no test of one spin's gap against measurement."}, "notes": ["HSE06 exaggerates a metal's splitting of the spins, and can make a half-metal of one that really has no such gap, or no moments.", "The calculation keeps the crystal's symmetry, so it could miss a gap that needs orbitals or charges to order, or atoms to pair.", "The remaining notes are on the crystal's structure and ground state.", "r²SCAN can give a metal moments that are too large, or that the real one lacks, and can choose the wrong order."], "caution": "The crystal's structure or ground state is in some doubt; see the notes after the results.", "structure": {"cell": {"a": 10.409, "b": 3.89, "c": 11.127, "beta": 105.75}, "sites": [["K", "2e", 0.0353, 0.25, 0.3991], ["K", "2e", 0.0926, 0.25, 0.9313], ["K", "2e", 0.3776, 0.25, 0.543], ["K", "2e", 0.593, 0.25, 0.9261], ["K", "2e", 0.695, 0.25, 0.249], ["K", "2e", 0.7556, 0.25, 0.7173], ["O", "2e", 0.0777, 0.25, 0.1721], ["O", "2e", 0.3382, 0.25, 0.9073], ["O", "2e", 0.8055, 0.25, 0.4913], ["F", "2e", 0.4532, 0.25, 0.3267]], "relaxed_in": "r²SCAN", "starting_structure": "a calculated one from the Alexandria database"}, "values": {"band_gap_eV": 0.0, "gap_of_one_spin_eV": 3.5, "sizes_of_the_largest_moments_within_atomic_spheres_μB": {"O": 0.56}}, "ground_state": {"method": "r²SCAN", "program": "dft", "energy_above_hull_meV_per_atom": 90, "band_gap_eV": 0.0, "magnetic_order": "ferromagnetic", "kind_of_order_is_decided_in_this_method": false}, "notes_on_the_results": {"notes": ["It is a half-metal in HSE06: the majority spin has a gap of 3.50 eV, with the Fermi level about 0.9 eV above the gap's lower edge.", "In r²SCAN it is a half-metal too.", "The remaining notes are on the crystal's structure and ground state.", "The magnetic order is undecided, since the lowest states are too close to rank with confidence.", "The crystal's carriers and moments are those of holes in its anions' p bands. A functional without exact exchange spreads such holes too far, and so can a hybrid on the same symmetric structure. A real crystal would probably trap them, on single anions or in bonds between two, and not be a magnetic metal."]}, "run_times": {"this_property": ["HSE06 single point with band energies (20 atoms, 36 k-points, bands at 10 k-points, spin-polarised): 40 s on 32 vCPUs (AMD EPYC)."]}}